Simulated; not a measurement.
{"formula": "CeAl2", "space_group": "Fd-3m", "property": "a calculation that gave no result", "of": {"calculation": "the Boltzmann equation for a magnet"}, "method": {"name": "An attempt at harmonic phonons and their coupling to each spin's electrons by linear response in PBEsol, without spin–orbit coupling, and then at the Boltzmann equation", "program": "dft"}, "notes": ["The remaining notes are on the crystal's structure and ground state.", "r²SCAN leaves the 4f electron of trivalent Ce at the Fermi level, which can make an insulator a metal. A partly filled 4f shell has several states in r²SCAN, and a calculation can end in one that is up to 0.1 eV per atom above the lowest.", "r²SCAN can give a metal moments that are too large, or that the real one lacks, and can choose the wrong order."], "caution": "The crystal's structure or ground state is in some doubt; see the notes after the results.", "structure": {"origin_choice": 2, "cell": {"a": 7.99}, "sites": [["Ce", "8a", 0.125, 0.125, 0.125], ["Al", "16d", 0.5, 0.5, 0.5]], "relaxed_in": "r²SCAN", "starting_structure": "a measured one from the Crystallography Open Database"}, "ground_state": {"method": "r²SCAN", "program": "dft", "energy_above_hull_meV_per_atom": 0, "magnetic_order": "ferromagnetic", "kind_of_order_is_decided_in_this_method": false}, "notes_on_the_results": {"notes": ["No value is given. The calculation needed more memory than a run is given here. For the linear response, the crystal was first relaxed again in PBEsol, where its volume is 4.5% smaller. The moments within its atoms' spheres are 31% below the ground state's, and its net moment is 0.79 μB per formula unit, against the ground state's 1.09. PBEsol treats the f electrons of Ce as ordinary band electrons, which is wrong where they are nearly localised.", "The remaining notes are on the crystal's structure and ground state.", "The magnetic order is undecided, since an order that lay near or below parallel spins in rougher runs has no final run on this structure.", "A distortion to a lower symmetry strains the crystal by up to 0.6%, which is averaged out in the structure that is given."]}, "run_times": {"this_calculation": ["PBEsol single point (24 atoms, 16 k-points, spin-polarised): 16 s on 4 vCPUs (Intel Xeon).", "PBEsol single point (24 atoms, 200 k-points, spin-polarised): 22 s on 16 vCPUs (AMD EPYC).", "PBEsol relaxation (24 atoms, 80 k-points, spin-polarised, 4 steps): 17 s on 16 vCPUs (AMD EPYC).", "PBEsol DFPT electron–phonon coupling with its ground state and Boltzmann resistivity, out of memory (24 atoms, 108 k-points, 4-point q-mesh, spin-polarised): 2.0 h on 60 vCPUs (Intel Xeon).", "Together these used 117 vCPU-hours."]}}